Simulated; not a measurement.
{"formula": "CrVF5", "space_group": "C2/c", "property": "Bader charges", "method": {"name": "r²SCAN+U (U = 1 eV on Cr and 1 eV on V), with Bader's analysis of the density", "program": "our DFT code", "known_error": "In our tests on over 100 crystals, our DFT code's and VASP's mean charges of an element differed by 0.01 e in the median, and by about 0.3 e at most, in perchlorates, where our DFT code's match a calculation with all the electrons."}, "notes": ["A Bader charge is not an oxidation state: in a salt it's usually smaller, and in an alloy it also counts how the atoms share the space.", "Our own script averages the atoms' charges, and gives any maximum of the density on a bond between two like atoms of a non-metal or metalloid to those atoms.", "The remaining notes are on the crystal's structure and ground state.", "In our tests on five chlorides and bromides, the gap in r²SCAN with a U was up to 1.5 eV too narrow. We have tested no fluoride, whose gap may be several eV too narrow.", "r²SCAN+U can choose the wrong magnetic order, or give one to a crystal that really has none."], "caution": "The crystal's structure or ground state is in some doubt; see the notes after the results.", "values": {"mean_charges_e": {"Cr": 1.67, "V": 2.13, "F": -0.76}, "mean_basin_volumes_Å3": {"Cr": 10.3, "V": 7.9, "F": 14.6}}, "structure": {"cell": {"a": 8.603, "b": 6.305, "c": 7.544, "beta": 116.8}, "sites": [["Cr", "4e", 0, 0.4599, 0.25], ["V", "4a", 0, 0, 0], ["F", "4e", 0, 0.1135, 0.25], ["F", "8f", 0.0255, 0.2925, 0.9555], ["F", "8f", 0.2466, 0.0388, 0.6367]], "relaxed_in": "r²SCAN+U (U = 1 eV on Cr and 1 eV on V)", "starting_structure": "a calculated one from the Alexandria database"}, "ground_state": {"method": "r²SCAN+U", "program": "our DFT code", "energy_above_hull_meV_per_atom": 68, "magnetic_order": "antiferromagnetic"}, "notes_on_the_results": {"notes": ["The remaining notes are on the crystal's structure and ground state.", "Another structure of this formula, one built by analogy in space group C2/c too but with its atoms arranged differently, lies 12 meV per atom below the crystal."]}, "run_times": {"this_property": ["Our DFT code, r²SCAN+U single point with Bader charges (28 atoms, 120 k-points, spin-polarised): 42 s on 16 vCPUs (AMD EPYC)."]}}